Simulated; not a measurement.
{"formula": "Sr3BN3", "space_group": "P4/mmm", "property": "Seebeck coefficient against doping and temperature", "of": {"carriers": "holes"}, "method": {"name": "Boltzmann equation at a constant relaxation time, on r²SCAN's bands with spin–orbit coupling", "program": "The DFT code and BoltzTraP2 26.3.1", "known_error": "In our tests on 18 doped crystals with gaps under 1 eV in r²SCAN, it missed 76 measured coefficients by 24 μV/K in the median, and nine in ten by under 100. Our checks add no k-points between the lines that a note describes, so a value can occasionally be off by several times what they show, above all where many bands cross near an edge, as in a supercell."}, "notes": ["Each mass is that of one parabolic band with as many holes and the same conductivity or Seebeck coefficient. Those are of the holes alone, and count the undoped crystal's own among them.", "While one sign of carrier conducts, the coefficient depends on how the relaxation time changes with energy, and not on its length. The second set of values has scattering in proportion to the density of states, which in doped crystals missed measurements by more, nearly always falling short, and sometimes had the wrong sign.", "The highest power factor is sought among the dopings of 10¹⁷ to 10²¹ per cm³ that give the coefficient the carriers' own sign, and leave the Fermi level within 0.5 eV of the gap.", "Doping only moves the Fermi level in the static crystal's bands, which is crude at 10²¹ per cm³. Phonon drag and polarons are left out, and whether the crystal can be so doped or so heated isn't calculated."], "caution": "Some of these results are doubtful; see the notes after them.", "structure": {"cell": {"a": 3.825, "c": 8.395}, "sites": [["Sr", "1a", 0, 0, 0], ["Sr", "2h", 0.5, 0.5, 0.2858], ["B", "1b", 0, 0, 0.5], ["N", "1c", 0.5, 0.5, 0], ["N", "2g", 0, 0, 0.3392]], "relaxed_in": "r²SCAN", "starting_structure": "a calculated one from the Open Quantum Materials Database"}, "values": {"net_doping_per_cm3": [1e+18, 1e+19, 1e+20, 1e+21], "seebeck_coefficient_microvolt_per_K": {"300 K": [562, 365, 183, 41], "600 K": [648, 451, 256, 79], "900 K": [352, 488, 296, 110]}, "seebeck_coefficient_with_scattering_by_density_of_states_microvolt_per_K": {"300 K": [509, 313, 140, 30], "600 K": [602, 412, 222, 59], "900 K": [-308, 412, 264, 82]}, "seebeck_coefficient_by_axis_microvolt_per_K": {"a": {"300 K": [562, 365, 183, 41], "600 K": [649, 451, 256, 79], "900 K": [500, 490, 296, 110]}, "c": {"300 K": [491, 295, 119, 21], "600 K": [342, 382, 194, 84], "900 K": [-669, -332, 335, 368]}}, "conductivity_over_relaxation_time_1e18_per_ohm_m_s": {"300 K": [0.032, 0.32, 3.0, 27], "600 K": [0.03, 0.29, 2.9, 26], "900 K": [0.041, 0.28, 2.7, 25]}, "conductivity_over_relaxation_time_by_axis_1e18_per_ohm_m_s": {"a": {"300 K": [0.048, 0.48, 4.6, 41], "600 K": [0.044, 0.44, 4.4, 39], "900 K": [0.054, 0.42, 4.1, 37]}, "c": {"300 K": [0.00026, 0.0025, 0.018, 0.054], "600 K": [0.00016, 0.0014, 0.012, 0.055], "900 K": [0.016, 0.0028, 0.01, 0.095]}}, "undoped_seebeck_coefficient_microvolt_per_K": {"600 K": -317, "900 K": -216}, "undoped_seebeck_coefficient_with_scattering_by_density_of_states_microvolt_per_K": {"600 K": -710, "900 K": -482}, "undoped_seebeck_coefficient_by_axis_microvolt_per_K": {"a": {"600 K": -9, "900 K": 10}, "c": {"600 K": -821, "900 K": -588}}, "undoped_conductivity_over_relaxation_time_1e18_per_ohm_m_s": {"600 K": 0.0014, "900 K": 0.04}, "undoped_conductivity_over_relaxation_time_by_axis_1e18_per_ohm_m_s": {"a": {"600 K": 0.0013, "900 K": 0.037}, "c": {"600 K": 0.0016, "900 K": 0.045}}, "undoped_carriers_of_each_sign_per_cm3": {"600 K": 1.3e+16, "900 K": 3.9e+17}, "fermi_level_below_the_valence_band_top_eV": {"300 K": [-0.1, -0.04, 0.03, 0.2], "600 K": [-0.27, -0.15, -0.02, 0.19], "900 K": [-0.44, -0.27, -0.08, 0.18]}, "conductivity_mass_in_electron_masses": {"300 K": [0.88, 0.88, 0.92, 1.0], "600 K": [0.95, 0.96, 0.97, 1.1], "900 K": [1.0, 1.0, 1.0, 1.1]}, "seebeck_mass_in_electron_masses": {"300 K": [1.7, 1.7, 1.8, 1.4], "600 K": [1.7, 1.7, 1.7, 1.4], "900 K": [1.5, 1.5, 1.5, 1.3]}, "highest_power_factor_over_relaxation_time_1e10_W_per_m_K2_s": {"300 K": 11, "600 K": 24, "900 K": 35}, "doping_at_that_power_factor_per_cm3": {"300 K": 2e+20, "600 K": 3e+20, "900 K": 5e+20}, "seebeck_coefficient_at_that_power_factor_microvolt_per_K": {"300 K": 134, "600 K": 163, "900 K": 169}, "gap_of_these_bands_eV": 0.86}, "ground_state": {"method": "r²SCAN", "program": "dft", "energy_above_hull_meV_per_atom": 0, "magnetic_order": "none"}, "notes_on_the_results": {"notes": ["The undoped crystal's own electrons and holes change the coefficient by 10 μV/K or more up to 10¹⁸ per cm³ at 900 K, and the second set's often at heavier doping and lower temperature too. Those values hang on the gap, and on giving electrons and holes the same relaxation time. r²SCAN usually makes a gap too narrow. HSE06 gives these bands a gap of 1.30 eV.", "The bands have a gap of 0.86 eV, against a gap of 0.88 eV without spin–orbit coupling.", "Within 0.3 eV of their top, the valence bands have maxima at Z (one valley) and at Z (one valley, 0.05 eV lower). Valleys with a barrier of under 15 meV between them count as one. Where two bands cross, the interpolation can make the crossing look like a valley.", "The sums count the calculated bands' states within 1.2 eV of the band edges, with BoltzTraP2's limit on the Fermi function's argument (fd._FD_XMAX) set to 60. For the second set, our script finds the mean squared velocity at each energy in bins of 0.005 meV, on up to eight randomly shifted k-meshes.", "BoltzTraP2 interpolated the bands from 238 k-points that symmetry leaves distinct, and misses further points near the edges by about 1 meV. The crystal's lattice planes lie up to 8.4 Å apart, so each k-point near a band edge was put on a line of 12 across the zone, at right angles to those planes. As a check, the sums were repeated with lines of half as many, and with a Fourier series that is smoother from one line to the next, each time with other random shifts. That changes the given tables of Seebeck coefficients and conductivities by 3% or less, with a coefficient's size taken as at least 86 μV/K and at most 500.", "The undoped values hang on the gap, and the coefficient above all on the assumption that electrons and holes have the same relaxation time. At 600 K they hold only for a perfect crystal, since a real one's defects can outnumber so few carriers. At 300 K so few carriers cross the gap that they aren't given.", "The values without an axis are for grains of all orientations side by side. It can conduct under 5% as well along c as it does at best, so the coefficient there is of little use, and a few carriers of the other sign can set it.", "The remaining notes are on the crystal's structure and ground state.", "At its size, the gap in r²SCAN is typically 20 to 40% too narrow, by our tests, and can be under half the real one."]}, "run_times": {"this_property": ["r²SCAN+SOC single point with band energies, 3 runs (7 atoms, 144 k-points): from 11 s (bands at 40 k-points) to 14 s (bands at 52 k-points) on 16 vCPUs (Intel Xeon), summing to 38 s.", "r²SCAN+SOC single point with band energies (7 atoms, 144 k-points, bands at 129 k-points): 76 s on 4 vCPUs (Intel Xeon).", "BoltzTraP2, band interpolation and Boltzmann transport, 3 runs (7 atoms, 6 bands): from 8 s to 8 s (both of those: 238 irreducible k-points) on 4 vCPUs (AMD EPYC), summing to 24 s.", "BoltzTraP2, band interpolation and search for valleys (7 atoms, 6 bands, 115 irreducible k-points): 3 s on 4 vCPUs (AMD EPYC).", "Together these used 17 vCPU-minutes."]}}